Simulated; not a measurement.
{"formula": "SiC", "space_group": "P6_3mc", "property": "a dopant's or impurity's charge states, levels and formation energy", "of": {"defect": "Gd on C's site", "site": ["C", "2a", 0, 0, 0.1874]}, "series": ["Guests on C's site in SiC (P6_3mc)", "Gd on C's site in different crystals"], "results": {"r²SCAN": {"method": {"name": "r²SCAN supercell at one k-point, searched from several starting structures in PBEsol, corrected for its size, and set against HSE06's band edges, with the energies of the states that are stable or nearly so from a larger supercell of 184 atoms, with the 4f electrons of Gd held in the core, as many as Gd³⁺ has", "program": "VASP 6.6.1 for the supercells and the alignment of the band edges, and our DFT code for the host's permittivities, gap in HSE06 and competing phases, with our own scripts for the search, the relaxations and the size correction", "known_error": "As it's run here, 23 levels of single acceptors were 0.20 eV from measured ones on average, or 48% of their mean depth, and mostly too deep. It gave no value for 1 more, which may be the harder ones. The tests of the method as it's run here weren't blind: the calculation, and our rules for which values count, were refined after results on those cases had been seen, though nothing was fitted to them. With earlier builds and no larger supercell, a blind test missed our pass mark on 15 acceptors, whose depths were 0.20 eV from measured ones on average (75% of the mean depth), and mostly too large. Any level at which the 4f shell of Gd gains or loses an electron is missing, and so is any charge that needs one. Formation energies were checked only for 8 interstitial 3d metals in Si, and were 0.43 eV (16%) from measured ones on average, and mostly too low.", "formation_energies": "They are VASP's, all lowered by 0.03 eV, which is our DFT code's difference from it on single points at a charge of +2, each with its own elements. That is because VASP's PAW files here are lighter."}, "values": {"host_band_gap_in_HSE06_eV": 3.14, "stable_charges": [5, 4, 3, 2, 1, 0, -1], "further_charges_may_be_stable": true, "transition_levels": [{"charges": "+5/+4", "above_valence_band_eV": 0.05, "below_conduction_band_eV": 3.09}, {"charges": "+4/+3", "above_valence_band_eV": 0.71, "below_conduction_band_eV": 2.43}, {"charges": "+3/+2", "above_valence_band_eV": 1.3, "below_conduction_band_eV": 1.84}, {"charges": "+2/+1", "above_valence_band_eV": 2.07, "below_conduction_band_eV": 1.07}, {"charges": "+1/0", "above_valence_band_eV": 2.59, "below_conduction_band_eV": 0.55}, {"charges": "0/-1", "above_valence_band_eV": 2.61, "below_conduction_band_eV": 0.52}], "formation_energy_with_fermi_level_at_valence_band_top_eV": {"+5": 5.54, "+4": 5.59, "+3": 6.3, "+2": 7.6, "+1": 9.67, "0": 12.25, "-1": 14.87}, "formation_energy_with_fermi_level_in_mid_gap_eV": 10.74, "growth_for_these_energies": {"favours_the_defect": "most", "chemical_potentials_from_elements_at_0_K_eV": {"Gd": -1.19, "C": 0.0}, "in_equilibrium_with": ["solid GdSi (structure by analogy)"]}, "unpaired_electrons_outside_4f_shells": {"+5": 0, "+4": 1, "+3": 0, "+2": 1, "+1": 0, "0": 1, "-1": 0}, "capture_of_a_carrier": {"charge_before": -1, "captures": "hole", "zero_phonon_line_eV": 2.61, "relaxation_energy_eV": 0.23, "mean_phonon_energy_meV": 76, "huang_rhys_factor": 3.0, "classical_barrier_to_nonradiative_capture_eV": 6.24, "emission_peak_if_radiative_eV": 2.39, "emission_width_at_300_K_eV": 0.33}}, "bader_charges": {"method": "Bader's partition of r²SCAN's density in our DFT code, on VASP's structures and spins, in units of e. They are usually much smaller than formal charges.", "by_the_cell's_charge": {"+5": {"guest": 1.65, "atom_that_it_replaces": -2.89, "nearest_neighbours": [{"element": "Si", "count": 6, "mean_charge": 2.62, "in_the_perfect_crystal": 2.89}, {"element": "C", "count": 4, "mean_charge": -2.85, "in_the_perfect_crystal": -2.89}]}, "+4": {"guest": 1.53, "atom_that_it_replaces": -2.89, "nearest_neighbours": [{"element": "Si", "count": 6, "mean_charge": 2.55, "in_the_perfect_crystal": 2.89}, {"element": "C", "count": 4, "mean_charge": -2.86, "in_the_perfect_crystal": -2.89}]}, "+3": {"guest": 1.14, "atom_that_it_replaces": -2.89, "nearest_neighbours": [{"element": "Si", "count": 6, "mean_charge": 2.51, "in_the_perfect_crystal": 2.89}, {"element": "C", "count": 4, "mean_charge": -2.85, "in_the_perfect_crystal": -2.89}]}, "+2": {"guest": 1.06, "atom_that_it_replaces": -2.89, "nearest_neighbours": [{"element": "Si", "count": 6, "mean_charge": 2.45, "in_the_perfect_crystal": 2.89}, {"element": "C", "count": 4, "mean_charge": -2.86, "in_the_perfect_crystal": -2.89}]}, "+1": {"guest": 0.98, "atom_that_it_replaces": -2.89, "nearest_neighbours": [{"element": "Si", "count": 5, "mean_charge": 2.28, "in_the_perfect_crystal": 2.89}, {"element": "C", "count": 4, "mean_charge": -2.87, "in_the_perfect_crystal": -2.89}]}, "0": {"guest": 1.18, "atom_that_it_replaces": -2.89, "nearest_neighbours": [{"element": "Si", "count": 5, "mean_charge": 2.12, "in_the_perfect_crystal": 2.89}, {"element": "C", "count": 5, "mean_charge": -2.88, "in_the_perfect_crystal": -2.89}]}, "−1": {"guest": 1.2, "atom_that_it_replaces": -2.89, "nearest_neighbours": [{"element": "Si", "count": 5, "mean_charge": 1.99, "in_the_perfect_crystal": 2.89}, {"element": "C", "count": 5, "mean_charge": -2.89, "in_the_perfect_crystal": -2.89}]}}}, "second_code": {"method": "Our DFT code repeated the stable states in r²SCAN as single points on VASP's structures and spins, with its own PAW files and its own energies of the elements. It then searched each for a lower electronic state, with the spin free and the atoms held. The structures, the band edges, any change in a larger supercell and any hydrogen-like estimate are taken from the first calculation, so those aren't checked.", "levels_above_valence_band": {"(+5/+4)": {"VASP_eV": 0.05, "dft_eV": 0.09, "difference_as_percent_of_the_gap": 1.1}, "(+4/+3)": {"VASP_eV": 0.71, "dft_eV": 0.67, "difference_as_percent_of_the_gap": -1.3}, "(+3/+2)": {"VASP_eV": 1.3, "dft_eV": 1.3, "difference_as_percent_of_the_gap": 0.0}, "(+2/+1)": {"VASP_eV": 2.07, "dft_eV": 2.05, "difference_as_percent_of_the_gap": -0.7}, "(+1/0)": {"VASP_eV": 2.59, "dft_eV": 2.64, "difference_as_percent_of_the_gap": 1.6}, "(0/−1)": {"VASP_eV": 2.61, "dft_eV": 2.61, "difference_as_percent_of_the_gap": -0.2}}, "formation_energy_from_the_elements_in_mid_gap": {"VASP_eV": 9.57, "dft_eV": 9.55, "difference_as_percent": -0.3}, "search_by_charge": {"+5": "It found no state more than 0.05 eV lower.", "+4": "It found no state more than 0.05 eV lower.", "+3": "It found no state more than 0.05 eV lower.", "+2": "It found no state more than 0.05 eV lower.", "+1": "It found no state more than 0.05 eV lower.", "0": "It found no state more than 0.05 eV lower.", "−1": "It found no state more than 0.05 eV lower."}}, "g0w0": {"method": "Our DFT code ran G₀W₀ from r²SCAN, without spin–orbit coupling, on the host's own cell, with a k-mesh of 6×6×2, and on the defect's closed shells, with the supercell's 96 sites and one k-point. A closed shell's quasiparticle gives the level with the atoms held, and our own code corrects that for the cell's size, taking its charge as a point. VASP's energy of the relaxation that follows is added where an electron leaves, and subtracted where one arrives. A level that takes several electrons at once is the mean of its steps. These levels weren't converged in the cell's size or checked against measurements, and a d or f level can depend strongly on the functional from which G₀W₀ starts.", "host's_gap_eV": 3.47, "levels": {"(+5/+4)": {"r²SCAN's_level_as_percent_of_HSE06's_gap": 2, "G₀W₀'s_level_above_its_valence_band_eV": -0.05, "as_percent_of_its_gap": -1, "steps": [{"from_charge": 5, "to_charge": 4, "G₀W₀'s_level_with_the_atoms_held_eV": 0.23, "r²SCAN's_relaxation_energy_eV": 0.28, "change_in_a_larger_supercell_eV": -0.01}]}, "(+4/+3)": {"r²SCAN's_level_as_percent_of_HSE06's_gap": 22, "G₀W₀'s_level_above_its_valence_band_eV": 0.63, "as_percent_of_its_gap": 18, "steps": [{"from_charge": 3, "to_charge": 4, "G₀W₀'s_level_with_the_atoms_held_eV": 0.03, "r²SCAN's_relaxation_energy_eV": 0.5, "change_in_a_larger_supercell_eV": 0.11}]}, "(+3/+2)": {"r²SCAN's_level_as_percent_of_HSE06's_gap": 42, "G₀W₀'s_level_above_its_valence_band_eV": 1.31, "as_percent_of_its_gap": 38, "steps": [{"from_charge": 3, "to_charge": 2, "G₀W₀'s_level_with_the_atoms_held_eV": 1.66, "r²SCAN's_relaxation_energy_eV": 0.41, "change_in_a_larger_supercell_eV": 0.06}]}, "(+2/+1)": {"r²SCAN's_level_as_percent_of_HSE06's_gap": 66, "G₀W₀'s_level_above_its_valence_band_eV": 2.05, "as_percent_of_its_gap": 59, "steps": [{"from_charge": 1, "to_charge": 2, "G₀W₀'s_level_with_the_atoms_held_eV": 1.61, "r²SCAN's_relaxation_energy_eV": 0.38, "change_in_a_larger_supercell_eV": 0.07}]}, "(0/−1)": {"r²SCAN's_level_as_percent_of_HSE06's_gap": 83, "G₀W₀'s_level_above_its_valence_band_eV": 2.67, "as_percent_of_its_gap": 77, "steps": [{"from_charge": -1, "to_charge": 0, "G₀W₀'s_level_with_the_atoms_held_eV": 2.54, "r²SCAN's_relaxation_energy_eV": 0.23, "change_in_a_larger_supercell_eV": -0.1}]}}}}, "HSE06": {"method": {"name": "HSE06 supercell at one k-point, with the atoms relaxed from where r²SCAN left them after a search in PBEsol, and corrected for its size, with r²SCAN's changes of energy in a larger supercell of 184 atoms, with the 4f electrons of Gd held in the core, as many as Gd³⁺ has", "program": "Our DFT code, after the semilocal runs in VASP 6.6.1, with our own scripts for the search, the relaxations and the size correction", "known_error": "As it's run here, 22 levels of single acceptors were 0.12 eV from measured ones on average, or 29% of their mean depth. It gave no value for 2 more, which may be the harder ones. The tests of the method as it's run here weren't blind: the calculation, and our rules for which values count, were refined after results on those cases had been seen, though nothing was fitted to them. Any level at which the 4f shell of Gd gains or loses an electron is missing, and so is any charge that needs one."}, "values": {"host_band_gap_eV": 3.14, "stable_charges": [5, 4, 3, 2, 1, -1], "further_charges_may_be_stable": true, "transition_levels": [{"charges": "+5/+4", "above_valence_band_eV": 0.03, "below_conduction_band_eV": 3.11}, {"charges": "+4/+3", "above_valence_band_eV": 0.52, "below_conduction_band_eV": 2.61}, {"charges": "+3/+2", "above_valence_band_eV": 1.23, "below_conduction_band_eV": 1.91}, {"charges": "+2/+1", "above_valence_band_eV": 1.91, "below_conduction_band_eV": 1.23}, {"charges": "+1/-1", "above_valence_band_eV": 2.55, "below_conduction_band_eV": 0.59}]}}, "DD-RSH-CAM": {"method": {"name": "DD-RSH-CAM supercell at one k-point, with the atoms relaxed from where r²SCAN left them after a search in PBEsol, and corrected for its size, with r²SCAN's changes of energy in a larger supercell of 184 atoms, with the 4f electrons of Gd held in the core, as many as Gd³⁺ has", "program": "Our DFT code, after the semilocal runs in VASP 6.6.1, with our own scripts for the search, the relaxations and the size correction", "known_error": "As it's run here, 20 levels of single acceptors were 0.53 eV from measured ones on average, or 122% of their mean depth, and mostly too deep. We count that as a miss. It gave no value for 4 more, which may be the harder ones. The tests of the method as it's run here weren't blind: the calculation, and our rules for which values count, were refined after results on those cases had been seen, though nothing was fitted to them. Any level at which the 4f shell of Gd gains or loses an electron is missing, and so is any charge that needs one."}, "values": {"host_band_gap_eV": 3.34, "stable_charges": [5, 4, 3, 2, 1, -1], "further_charges_may_be_stable": true, "transition_levels": [{"charges": "+5/+4", "above_valence_band_eV": 0.16, "below_conduction_band_eV": 3.18}, {"charges": "+4/+3", "above_valence_band_eV": 0.68, "below_conduction_band_eV": 2.66}, {"charges": "+3/+2", "above_valence_band_eV": 1.37, "below_conduction_band_eV": 1.97}, {"charges": "+2/+1", "above_valence_band_eV": 2.04, "below_conduction_band_eV": 1.3}, {"charges": "+1/-1", "above_valence_band_eV": 2.66, "below_conduction_band_eV": 0.67}]}}}, "agreement": "The functionals r²SCAN, HSE06 and DD-RSH-CAM agree that this defect can turn positive (a donor level) or negative (an acceptor level), but not on its charges: in r²SCAN it is stable at a charge of +5, +4, +3, +2, +1, 0 and −1; in HSE06 and DD-RSH-CAM at +5, +4, +3, +2, +1 and −1. A level counts here however deep it is, and needn't dope the crystal. Further charges may be stable in each. Of the levels that can be compared, (+4/+3) differs most: r²SCAN, HSE06 and DD-RSH-CAM put it 23%, 17% and 20% of the way up their gaps, and differ by 6% of the gap. These results aren't independent: the hybrids start from r²SCAN's structures and spins, or from each other's, and try no other charge, and r²SCAN takes HSE06's band edges.", "formation_energy_from_the_elements_in_mid_gap": {"about": "The guest comes from its element at 0 K, and any atom that it replaces returns to its own, so no compound limits their chemical potentials. The Fermi level is in the middle of HSE06's gap, and each method has its own lowest charge there. The elements have r²SCAN's structures and magnetic orders in each method, but for weak moments and moves worth under 0.05 eV, and any change that r²SCAN found in a larger supercell is added in each. Unless it's noted otherwise, the r²SCAN and rev-vdW-DF2 values are VASP's, shifted by our DFT code's difference from it on single points in r²SCAN. The HSE06 value comes from the same code and supercells as its levels, with no dispersion forces. The rev-vdW-DF2 value comes from single points in VASP on r²SCAN's structures and spins, at each charge within 0.5 eV of the lowest in r²SCAN. HSE06's and rev-vdW-DF2's formation energies haven't been checked against measurements. The 4f electrons of Gd are held in the core, in the metal too, which may move all these values alike by some tenths of an eV.", "r²SCAN": {"program": "VASP, shifted towards our DFT code", "charge": 2, "energy_eV": 9.55}, "HSE06": {"program": "our DFT code", "charge": 2, "energy_eV": 9.65, "by_charge_with_fermi_level_at_valence_band_top_eV": {"+5": 4.72, "+4": 4.76, "+3": 5.28, "+2": 6.51, "+1": 8.43, "−1": 13.52}}, "rev-vdW-DF2": {"program": "VASP, shifted towards our DFT code", "charge": 2, "energy_eV": 9.41}, "agreement": {"on_the_sign": "they agree", "spread_eV": 0.24, "spread_as_percent_of_the_mean_size": 3}}, "explaining_quantities": {"about": "These are for the first supercell, and the charges that came out stable, except those whose energy is only an estimate. Each functional relaxes from the last one's structure, and stops once it's predicted to gain under 8 meV more (16 in r²SCAN, after its first step), so distances may be a few hundredths of an Å off its own minimum, or still the last one's. One k-point can split bonds that should be equal, by as much as 6% for a soft centre in a narrow gap, and so a splitting of that size doesn't show a real distortion. A guest's move off its site may be false too. Orbitals are Kohn–Sham ones at the supercell's one k-point, which misses the band edges, and count from that functional's own valence-band top with no correction for the cell's charge, so they aren't transition levels. The nearest atoms needn't all be bonded.", "host_band_edges_on_r²SCAN's_structure_with_the_mean_potentials_aligned": {"r²SCAN": {"valence_band_top_eV": 0.0, "conduction_band_bottom_eV": 2.61}, "HSE06": {"valence_band_top_eV": -0.48, "conduction_band_bottom_eV": 2.66}}, "host_static_permittivity_in_r²SCAN_principal_values": [9.8, 9.8, 10.4], "r²SCAN": {"moments_and_shares": "within VASP's atomic spheres", "nearest_atoms_of_the_replaced_atom_Å": {"Si": [1.89, 1.89, 1.89, 1.89]}, "by_charge": {"+5": {"nearest_atoms_Å": {"C": [2.51, 2.52, 2.52, 2.52, 3.1, 3.11], "Si": [2.6, 2.61, 2.78, 2.78, 2.86, 2.86]}, "guest_off_its_site_Å": 0.99, "largest_move_of_a_host_atom_Å": 1.15, "the_cell's_moment_μB": 0, "highest_filled_orbital": {"eV": -0.26, "percent_on_the_guest": 19}, "lowest_empty_orbital": {"eV": 1.1, "percent_on_the_guest": 20}}, "+4": {"nearest_atoms_Å": {"C": [2.49, 2.49, 2.56, 2.56], "Si": [2.52, 2.55, 2.78, 2.79, 2.86, 2.86]}, "guest_off_its_site_Å": 0.99, "largest_move_of_a_host_atom_Å": 1.14, "the_cell's_moment_μB": 1, "moment_on_the_guest_μB": 0.16, "highest_filled_orbital": {"eV": 0.69, "percent_on_the_guest": 23}, "lowest_empty_orbital": {"eV": 1.59, "percent_on_the_guest": 42}}, "+3": {"nearest_atoms_Å": {"Si": [2.37, 2.4, 2.74, 2.74, 2.87, 2.87], "C": [2.44, 2.44, 2.71, 2.71]}, "guest_off_its_site_Å": 1.0, "largest_move_of_a_host_atom_Å": 1.2, "the_cell's_moment_μB": 0, "highest_filled_orbital": {"eV": 0.86, "percent_on_the_guest": 49}, "lowest_empty_orbital": {"eV": 1.83, "percent_on_the_guest": 37}}, "+2": {"nearest_atoms_Å": {"Si": [2.38, 2.39, 2.69, 2.69, 2.86, 2.86], "C": [2.47, 2.48, 2.68, 2.68]}, "guest_off_its_site_Å": 0.98, "largest_move_of_a_host_atom_Å": 1.16, "the_cell's_moment_μB": 1, "moment_on_the_guest_μB": 0.27, "highest_filled_orbital": {"eV": 1.33, "percent_on_the_guest": 38}, "lowest_empty_orbital": {"eV": 2.22, "percent_on_the_guest": 39}}, "+1": {"nearest_atoms_Å": {"Si": [2.37, 2.4, 2.57, 2.67, 2.8], "C": [2.43, 2.6, 2.6, 2.83, 2.95]}, "guest_off_its_site_Å": 0.95, "largest_move_of_a_host_atom_Å": 1.14, "the_cell's_moment_μB": 0, "highest_filled_orbital": {"eV": 1.77, "percent_on_the_guest": 42}, "lowest_empty_orbital": {"eV": 2.68, "percent_on_the_guest": 8}}, "0": {"nearest_atoms_Å": {"C": [2.44, 2.44, 2.78, 2.8, 2.82], "Si": [2.5, 2.51, 2.51, 2.72, 2.77]}, "guest_off_its_site_Å": 0.94, "largest_move_of_a_host_atom_Å": 0.99, "the_cell's_moment_μB": 1, "moment_on_the_guest_μB": 0.0, "highest_filled_orbital": {"eV": 1.69, "percent_on_the_guest": 28}, "lowest_empty_orbital": {"eV": 2.3, "percent_on_the_guest": 15}}, "-1": {"nearest_atoms_Å": {"C": [2.43, 2.44, 2.79, 2.82, 2.84], "Si": [2.51, 2.53, 2.54, 2.72, 2.78]}, "guest_off_its_site_Å": 0.93, "largest_move_of_a_host_atom_Å": 1.01, "the_cell's_moment_μB": 0, "highest_filled_orbital": {"eV": 1.95, "percent_on_the_guest": 12}, "lowest_empty_orbital": {"eV": 2.86, "percent_on_the_guest": 4}}}}, "HSE06": {"moments_and_shares": "Hirshfeld's and Voronoi's, in our DFT code", "nearest_atoms_of_the_replaced_atom_Å": {"Si": [1.89, 1.89, 1.89, 1.89]}, "by_charge": {"+5": {"nearest_atoms_Å": {"C": [2.51, 2.51, 2.51, 2.52, 3.08, 3.09], "Si": [2.59, 2.61, 2.78, 2.79, 2.86, 2.86]}, "guest_off_its_site_Å": 1.0, "largest_move_of_a_host_atom_Å": 1.14, "the_cell's_moment_μB": 0, "highest_filled_orbital": {"eV": -0.21, "percent_on_the_guest": 9}, "lowest_empty_orbital": {"eV": 1.71, "percent_on_the_guest": 10}}, "+4": {"nearest_atoms_Å": {"C": [2.49, 2.49, 2.55, 2.55, 3.1, 3.1], "Si": [2.53, 2.54, 2.78, 2.78, 2.86, 2.86]}, "guest_off_its_site_Å": 0.99, "largest_move_of_a_host_atom_Å": 1.14, "the_cell's_moment_μB": 1, "moment_on_the_guest_μB": 0.14, "highest_filled_orbital": {"eV": 0.95, "percent_on_the_guest": 11}, "lowest_empty_orbital": {"eV": 2.13, "percent_on_the_guest": 16}}, "+3": {"nearest_atoms_Å": {"Si": [2.36, 2.38, 2.74, 2.74, 2.88, 2.88], "C": [2.45, 2.44, 2.71, 2.71]}, "guest_off_its_site_Å": 1.0, "largest_move_of_a_host_atom_Å": 1.19, "the_cell's_moment_μB": 0, "highest_filled_orbital": {"eV": 0.92, "percent_on_the_guest": 22}, "lowest_empty_orbital": {"eV": 2.47, "percent_on_the_guest": 17}}, "+2": {"nearest_atoms_Å": {"Si": [2.37, 2.37, 2.69, 2.69, 2.87, 2.87], "C": [2.48, 2.48, 2.69, 2.69]}, "guest_off_its_site_Å": 0.97, "largest_move_of_a_host_atom_Å": 1.16, "the_cell's_moment_μB": 1, "moment_on_the_guest_μB": 0.23, "highest_filled_orbital": {"eV": 1.47, "percent_on_the_guest": 17}, "lowest_empty_orbital": {"eV": 2.74, "percent_on_the_guest": 16}}, "+1": {"nearest_atoms_Å": {"Si": [2.36, 2.38, 2.57, 2.67, 2.81], "C": [2.43, 2.6, 2.62, 2.84]}, "guest_off_its_site_Å": 0.94, "largest_move_of_a_host_atom_Å": 1.13, "the_cell's_moment_μB": 0, "highest_filled_orbital": {"eV": 1.86, "percent_on_the_guest": 19}, "lowest_empty_orbital": {"eV": 3.22, "percent_on_the_guest": 2}}, "-1": {"nearest_atoms_Å": {"C": [2.44, 2.44, 2.8, 2.83, 2.84], "Si": [2.53, 2.55, 2.55, 2.72, 2.79]}, "guest_off_its_site_Å": 0.92, "largest_move_of_a_host_atom_Å": 1.02, "the_cell's_moment_μB": 0, "highest_filled_orbital": {"eV": 2.09, "percent_on_the_guest": 4}, "lowest_empty_orbital": {"eV": 3.38, "percent_on_the_guest": 1}}}}, "DD-RSH-CAM": {"moments_and_shares": "Hirshfeld's and Voronoi's, in our DFT code", "nearest_atoms_of_the_replaced_atom_Å": {"Si": [1.89, 1.89, 1.89, 1.89]}, "by_charge": {"+5": {"nearest_atoms_Å": {"C": [2.52, 2.52, 2.52, 2.52, 3.08, 3.09], "Si": [2.59, 2.61, 2.79, 2.79, 2.86, 2.86]}, "guest_off_its_site_Å": 0.99, "largest_move_of_a_host_atom_Å": 1.13, "the_cell's_moment_μB": 0, "highest_filled_orbital": {"eV": -0.18, "percent_on_the_guest": 10}, "lowest_empty_orbital": {"eV": 1.95, "percent_on_the_guest": 9}}, "+4": {"nearest_atoms_Å": {"C": [2.5, 2.5, 2.56, 2.56, 3.1, 3.1], "Si": [2.53, 2.55, 2.78, 2.79, 2.86, 2.86]}, "guest_off_its_site_Å": 0.98, "largest_move_of_a_host_atom_Å": 1.14, "the_cell's_moment_μB": 1, "moment_on_the_guest_μB": 0.14, "highest_filled_orbital": {"eV": 0.96, "percent_on_the_guest": 11}, "lowest_empty_orbital": {"eV": 2.38, "percent_on_the_guest": 16}}, "+3": {"nearest_atoms_Å": {"Si": [2.36, 2.39, 2.75, 2.75, 2.88, 2.88], "C": [2.45, 2.45, 2.71, 2.71]}, "guest_off_its_site_Å": 1.0, "largest_move_of_a_host_atom_Å": 1.19, "the_cell's_moment_μB": 0, "highest_filled_orbital": {"eV": 0.93, "percent_on_the_guest": 21}, "lowest_empty_orbital": {"eV": 2.73, "percent_on_the_guest": 17}}, "+2": {"nearest_atoms_Å": {"Si": [2.37, 2.38, 2.69, 2.69, 2.88, 2.88], "C": [2.48, 2.48, 2.69, 2.7]}, "guest_off_its_site_Å": 0.96, "largest_move_of_a_host_atom_Å": 1.16, "the_cell's_moment_μB": 1, "moment_on_the_guest_μB": 0.23, "highest_filled_orbital": {"eV": 1.47, "percent_on_the_guest": 18}, "lowest_empty_orbital": {"eV": 2.98, "percent_on_the_guest": 16}}, "+1": {"nearest_atoms_Å": {"Si": [2.36, 2.39, 2.57, 2.67, 2.82], "C": [2.44, 2.61, 2.62, 2.83]}, "guest_off_its_site_Å": 0.93, "largest_move_of_a_host_atom_Å": 1.14, "the_cell's_moment_μB": 0, "highest_filled_orbital": {"eV": 1.86, "percent_on_the_guest": 19}, "lowest_empty_orbital": {"eV": 3.43, "percent_on_the_guest": 2}}, "-1": {"nearest_atoms_Å": {"C": [2.45, 2.45, 2.79, 2.83, 2.85], "Si": [2.5, 2.55, 2.56, 2.72, 2.8]}, "guest_off_its_site_Å": 0.91, "largest_move_of_a_host_atom_Å": 1.02, "the_cell's_moment_μB": 0, "highest_filled_orbital": {"eV": 2.11, "percent_on_the_guest": 4}, "lowest_empty_orbital": {"eV": 3.59, "percent_on_the_guest": 1}}}}}, "structure": {"host": {"relaxed_in": "r²SCAN", "relaxed_by": "our DFT code", "cell": {"a": 3.078, "c": 10.077}, "sites": [["Si", "2a", 0, 0, 0], ["Si", "2b", "1/3", "2/3", 0.2501], ["C", "2a", 0, 0, 0.1874], ["C", "2b", "1/3", "2/3", 0.4381]], "starting_structure": "a calculated one from the Alexandria database"}, "defect_in_r²SCAN": {"supercell_vectors_Å": [[0.0, 0.0, 10.077], [9.233, 5.331, 0.0], [0.0, 10.662, 0.0]], "the_16_nearest_atoms_from_the_guest_by_charge_Å": {"+5": [["C", -2.42, 0.36, 0.56], ["C", -0.89, -2.28, 0.56], ["C", -0.86, 1.27, -2.0], ["C", 0.67, -1.38, -2.0], ["Si", 0.76, 0.44, -2.45], ["Si", -1.73, -1.0, 1.68], ["Si", 0.85, 2.28, 1.33], ["Si", 2.41, -0.41, 1.33], ["Si", -2.47, 0.37, -1.4], ["Si", -0.91, -2.33, -1.4], ["C", -0.78, 2.95, 0.56], ["C", 2.17, -2.15, 0.56], ["C", 2.28, 1.31, -1.99], ["C", -0.85, -0.49, 3.18], ["C", -2.4, -1.39, -1.97], ["Si", -2.38, 2.16, 1.22]], "+4": [["C", -0.91, 1.26, -1.95], ["C", 0.63, -1.42, -1.95], ["Si", 0.71, 0.41, -2.39], ["Si", -1.65, -0.95, 1.69], ["C", -0.91, -2.31, 0.61], ["C", -2.46, 0.36, 0.61], ["Si", 0.79, 2.26, 1.41], ["Si", 2.36, -0.45, 1.41], ["Si", -0.95, -2.35, -1.32], ["Si", -2.51, 0.35, -1.32], ["C", 2.13, -2.18, 0.64], ["C", -0.83, 2.94, 0.64], ["C", 2.23, 1.29, -1.92], ["C", -2.45, -1.41, -1.89], ["Si", 2.2, -2.27, -1.27], ["Si", -0.87, 3.04, -1.27]], "+3": [["Si", 0.55, 0.32, -2.29], ["Si", -1.36, -0.79, 1.82], ["C", 0.5, -1.53, -1.84], ["C", -1.08, 1.2, -1.84], ["C", -2.57, 0.27, 0.81], ["C", -1.05, -2.36, 0.81], ["Si", 0.65, 2.14, 1.58], ["Si", 2.18, -0.51, 1.59], ["Si", -1.08, -2.41, -1.12], ["Si", -2.63, 0.27, -1.12], ["C", 2.08, 1.2, -1.76], ["C", 1.98, -2.26, 0.8], ["C", -0.97, 2.85, 0.8], ["Si", 2.05, -2.36, -1.11], ["Si", -1.02, 2.96, -1.11], ["C", -2.59, -1.49, -1.72]], "+2": [["Si", 1.37, -0.8, 1.78], ["Si", -0.58, 0.33, -2.29], ["C", 1.05, 1.21, -1.88], ["C", -0.53, -1.53, -1.88], ["C", 2.55, 0.28, 0.76], ["C", 1.02, -2.36, 0.76], ["Si", -2.17, -0.55, 1.49], ["Si", -0.63, 2.14, 1.5], ["Si", 2.59, 0.28, -1.16], ["Si", 1.04, -2.4, -1.16], ["C", -2.11, 1.21, -1.81], ["C", 0.98, 2.92, 0.76], ["C", -2.05, -2.33, 0.76], ["Si", 1.0, 2.97, -1.14], ["Si", -2.09, -2.36, -1.14], ["C", 2.56, -1.49, -1.76]], "+1": [["Si", 1.26, -1.01, 1.74], ["Si", -0.64, 0.14, -2.31], ["C", 1.01, 1.03, -1.96], ["Si", -0.72, 1.98, 1.47], ["C", 2.49, 0.07, 0.73], ["C", -0.61, -1.7, -1.87], ["Si", -2.14, -0.81, 1.37], ["Si", 2.53, 0.08, -1.2], ["C", 0.93, -2.57, 0.73], ["C", 0.92, 2.72, 0.71], ["Si", 0.96, -2.56, -1.18], ["C", -2.18, 1.03, -1.85], ["Si", 0.94, 2.78, -1.19], ["Si", 2.47, 1.86, 1.37], ["C", -2.17, -2.63, 0.73], ["C", 2.5, -1.69, -1.8]], "0": [["C", 1.57, -1.86, -0.21], ["C", -1.58, -1.85, -0.21], ["Si", 2.36, -0.42, 0.72], ["Si", -0.01, 1.08, -2.27], ["Si", -2.38, -0.4, 0.71], ["Si", -0.02, 2.68, 0.44], ["Si", -0.01, -2.74, 0.45], ["C", 1.54, 0.01, 2.32], ["C", -1.56, 0.01, 2.32], ["C", -0.01, -0.84, -2.69], ["Si", -0.01, 0.98, 2.9], ["Si", 1.54, -1.76, -2.11], ["Si", -1.57, -1.76, -2.11], ["C", 3.12, 0.93, -0.26], ["C", -3.17, 0.93, -0.27], ["C", -0.01, -2.65, 2.34]], "-1": [["C", 1.55, -1.87, -0.19], ["C", -1.57, -1.86, -0.18], ["Si", -0.01, 1.09, -2.26], ["Si", 2.37, -0.44, 0.77], ["Si", -2.39, -0.43, 0.76], ["Si", -0.02, 2.67, 0.47], ["Si", -0.01, -2.74, 0.48], ["C", -0.01, -0.83, -2.66], ["C", 1.54, 0.01, 2.37], ["C", -1.56, 0.01, 2.37], ["Si", -0.01, 0.97, 2.94], ["Si", 1.54, -1.77, -2.07], ["Si", -1.56, -1.76, -2.07], ["C", 3.09, 0.94, -0.24], ["C", -3.13, 0.93, -0.24], ["C", -0.01, -2.65, 2.37]]}}}, "notes": {"on all the methods": ["Charges from +5 to −1 were calculated, in a supercell of 96 atoms whose images lie 10.1 Å apart. There, at one mean-value k-point, away from Γ, VASP relaxed 152 defect structures with PBEsol, and then, with r²SCAN, the best at each charge that the defect held. A relaxation stops, often at its first step in the second functional, once it is predicted to gain under 4 meV more in the first or 8 meV in the second (16 after its first step), and that gain is counted. One that runs out of steps may have up to 50 meV left. The size correction (after Kumagai and Oba) uses a static permittivity of 9.8 to 10.4 by axis. Of the structures in PBEsol, 76 began from random distortions on the reported site, at charges of +5, +4, +3, +2, +1, 0 and −1. Where PBEsol left other forms near the best there, the lowest few were relaxed in r²SCAN too. That stage found no clearly lower state that is counted. Each of two sites of C had its own search through the charges. The numbers here are for the site C1, on which the defect costs least in r²SCAN, to within 0.05 eV, at a charge of +1.", "The levels on the other site are only for information, and are from r²SCAN's energies in the first supercell, counted from HSE06's valence-band top. On C2 it costs 0.72 eV more in mid-gap, and has (+4/+3) at 0.18 eV; (+3/+2) at 1.08 eV; (+2/+1) at 1.80 eV; (+1/0) at 2.17 eV; (0/−1) at 2.40 eV.", "No charge more positive than +5 was calculated, though it may reach one, so a level may be missing, and the formation energy too high.", "Only the nearest neighbours are listed, so longer bonds may be left out.", "An element's sites are numbered in the order in which the structure lists them.", "Every value leaves out spin–orbit coupling, which in r²SCAN hardly changes the host's gap.", "The host was relaxed with its symmetry kept. On a coarser k-mesh that both codes took, VASP's gap with the supercell's PAW files differs from our DFT code's in HSE06 by +0.004 eV (+0.1%), and in DD-RSH-CAM by +0.027 eV (+0.8%).", "DD-RSH-CAM's share of exact exchange comes from the electronic permittivity in r²SCAN, and wasn't made self-consistent. Fitted to the screening in the random-phase approximation on r²SCAN's bands, its inverse range is 1.45 Å⁻¹.", "The search can still miss a lower structure. In 91 settled defects of a random sample, twelve further random starting structures at each charge that they held lowered the least energy at some Fermi level by over 0.1 eV in 11, in r²SCAN's first supercell. The median of those falls was 0.4 eV (17% of the gap), and the largest 1.9 eV. Counting unstable charges too, 27 of 424 states fell by over 0.1 eV. This record's values include no such further random structures.", "To scale any error here, 0.1 eV is 3.2% of this crystal's gap in HSE06. The tests and other runs of ours that the methods' notes cite mostly used earlier builds of the programs."], "on r²SCAN": ["Aligned by the mean electrostatic potential, HSE06's valence-band top lies 0.48 eV below r²SCAN's, and its conduction-band bottom 0.05 eV above r²SCAN's, whose gap is 2.61 eV with the supercell's settings. Unless it is said below, a deep level stays put while those edges move, so its depth changes by that edge's shift.", "With r²SCAN, VASP also relaxed the states that are stable or nearly so in a larger supercell, of 184 atoms whose images lie 13.0 Å apart, and corrected them likewise. That changed their energies by −0.20 eV at +5, −0.21 eV at +4, −0.10 eV at +3, −0.04 eV at +2, +0.03 eV at +1, −0.08 eV at 0 and −0.18 eV at −1. The results include those changes, while the structures and the relaxation that follows a capture are the first cell's. Any other charge takes the change of the nearest one that was repeated. Counting from the valence-band top, the first cell alone gave (+5/+4) at 0.06 eV; (+4/+3) at 0.60 eV; (+3/+2) at 1.25 eV; (+2/+1) at 2.00 eV; (+1/0) at 2.69 eV; (0/−1) at 2.71 eV. A still larger cell might move (+4/+3) and (+1/0) by up to as much again, either way.", "At a charge of −1, it has 5 C at 2.43 to 2.84 Å and 5 Si at 2.51 to 2.78 Å, where C had 4 Si at 1.89 Å, and lies 0.9 Å off the site, and 2 Si atoms have moved 1.0 Å away from the defect's site. At a charge of 0, with one unpaired electron and 48% of the atoms' spin on two Si, it has 5 C at 2.44 to 2.82 Å and 5 Si at 2.50 to 2.77 Å, where C had 4 Si at 1.89 Å, and lies 0.9 Å off the site, and 2 Si atoms have moved 1.0 Å away from the defect's site. At a charge of +1, it has 5 Si at 2.37 to 2.80 Å and 4 C at 2.43 to 2.83 Å, where C had 4 Si at 1.89 Å, and lies 0.9 Å off the site, and one Si atom has moved 1.1 Å away from the defect's site. At a charge of +2, with one unpaired electron and 73% of the atoms' spin on one Gd and two Si, it has 6 Si at 2.38 to 2.86 Å and 4 C at 2.47 to 2.68 Å, where C had 4 Si at 1.89 Å, and lies 1.0 Å off the site, and one Si atom has moved 1.2 Å away from the defect's site. At a charge of +3, it has 6 Si at 2.37 to 2.87 Å and 4 C at 2.44 to 2.71 Å, where C had 4 Si at 1.89 Å, and lies 1.0 Å off the site, and one Si atom has moved 1.2 Å away from the defect's site.", "At a charge of −1 the defect can capture a hole from the valence-band top, which frees 2.61 eV. The atoms then move, by 0.9 amu^½ Å in mass-weighted distance, and give 0.23 eV to phonons, so the emission peaks at 2.39 eV. Of that relaxation, 0.08 eV is the correction for the cell's size, mostly for the ions' polarisation beyond it. The motion and its forces are only those within the cell. By the forces that set off that motion, the phonons' mean energy is 76 meV, and so the Huang–Rhys factor is 3.0. That makes the band 0.31 eV wide at half its height in the cold, and 0.33 eV at 300 K. The two states' parabolas cross 6.2 eV up, which is the classical barrier to capture without light. Any error in HSE06's gap passes into these energies. Stiff modes rule the phonons' mean energy, so the Huang–Rhys factor is a lower bound. This isn't the light of a transition within Gd's own d or f shells, which wasn't calculated. In our tests of an earlier version of this method in GaN, emission peaks were 0.15 to 0.9 eV too low, or 4 to 26% of its gap.", "The 4f electrons of Gd are held in the core, so any band edge, level or trapping that they would bring is left out. That near the valence-band top, and at so high a charge, (+5/+4) may not lie in the gap at all, given the error of the correction for the cell's size. At a charge of +5 the correction for the cell's size is 4.7 eV. It takes the charge as a point, and hasn't been tested here at so high a charge, so what rests on that state is less sure than usual.", "The supercell's shape and volume were held, and the strain around this Gd reaches its images, so the formation energies may be too high or too low.", "The size correction reaches 4.7 eV in the first supercell, so the energy at a charge of +5, +4 and +3 is less sure. The level (+5/+4) lies inside r²SCAN's own valence band, and would leave the gap if it moved with that edge to HSE06's. The charge 0 is stable by only 0.01 eV, which is within this method's error, so it may not be stable at all. Its structure at a charge of +5 and +4 isn't described here, and may differ by bonds that are broken or made. HSE06 often makes so wide a gap too narrow, by a few tenths of an eV or, in the widest, by over 2 eV, so levels may lie further from one edge or both than is given, and one just inside the true gap may be missed. The edges' error also passes into the formation energies of charged states, and of those with a shallow or localised carrier.", "The chemical potentials rest on energies at 0 K in r²SCAN, by our DFT code, of the elements, the host and any competing phases, each relaxed within its symmetry and searched for lower magnetic states in small cells. Those phases were picked from lists of known and predicted crystals by earlier calculations and learned potentials' estimates, so one may have been missed. Unmeasured cells that seem to be only the host with a little of the guest weren't counted.", "The formation energy depends only on the difference between the two chemical potentials, and other pairs may give the same.", "In our DFT code's runs too the 4f electrons of Gd were held in the core, which can put a potential that is counted from the metal some tenths of an eV off."], "on HSE06": ["Our DFT code then relaxed the perfect cell and nine of the defect's structures in HSE06, on the same lattice. The perfect cell's atoms hardly moved. The valence-band top and the gap of 3.14 eV are HSE06's by our DFT code for the crystal's own cell, whose atoms were relaxed likewise, but on a k-mesh and with its symmetry kept. That hardly changed the gap.", "At each structure's end our DFT code searched for a lower electronic state, with the net spin free. The atoms were held in that search, so it can miss a state that is lower only once they have moved. For the states that count it found none more than 0.03 eV lower.", "With r²SCAN, VASP also relaxed the states that are stable or nearly so in a larger supercell, of 184 atoms whose images lie 13.0 Å apart, and corrected them likewise. That changed their energies by −0.20 eV at +5, −0.21 eV at +4, −0.10 eV at +3, −0.04 eV at +2, +0.03 eV at +1, −0.08 eV at 0 and −0.18 eV at −1. HSE06 wasn't run in that cell, and its energies at those charges are given the same changes. A still larger cell might move a level by up to as much again, either way. Any other charge takes the change of the nearest one that was repeated.", "As the Fermi level rises through the gap, the defect's charge goes from +5 to +4, then +3, then +2, then +1, then −1. (+5/+4) lies 0.03 eV above the valence-band top and 3.11 eV below the conduction-band bottom. (+4/+3) lies 0.52 eV above the valence-band top and 2.61 eV below the conduction-band bottom. (+3/+2) lies 1.23 eV above the valence-band top and 1.91 eV below the conduction-band bottom. (+2/+1) lies 1.91 eV above the valence-band top and 1.23 eV below the conduction-band bottom. (+1/−1) lies 2.55 eV above the valence-band top and 0.59 eV below the conduction-band bottom. It takes more than one electron at once, but there the charge 0 lies 0.07 eV higher, so near that a negative U isn't shown.", "Counting from the valence-band top, the study from r²SCAN's energies, in the same gap, has (+5/+4) at 0.05 eV; (+4/+3) at 0.71 eV; (+3/+2) at 1.30 eV; (+2/+1) at 2.07 eV; (+1/0) at 2.59 eV; (0/−1) at 2.61 eV.", "At a charge of −1, it has 5 C at 2.44 to 2.84 Å and 5 Si at 2.53 to 2.79 Å, where C had 4 Si at 1.89 Å, and lies 0.9 Å off the site, and 2 Si atoms have moved 1.0 Å away from the defect's site. At a charge of +1, it has 5 Si at 2.36 to 2.81 Å and 4 C at 2.43 to 2.84 Å, where C had 4 Si at 1.89 Å, and lies 0.9 Å off the site, and one Si atom has moved 1.1 Å away from the defect's site. At a charge of +2, with one unpaired electron and 60% of the atoms' spin on one Gd and two Si, it has 6 Si at 2.37 to 2.87 Å and 4 C at 2.48 to 2.69 Å, where C had 4 Si at 1.89 Å, and lies 1.0 Å off the site, and one Si atom has moved 1.2 Å away from the defect's site. At a charge of +3, it has 4 Si at 2.36 to 2.74 Å and 4 C at 2.44 to 2.71 Å, where C had 4 Si at 1.89 Å, and lies 1.0 Å off the site, and one Si atom has moved 1.2 Å away from the defect's site. At a charge of +4, with one unpaired electron and 44% of the atoms' spin on one Si and one Gd, it has 4 C at 2.49 to 2.55 Å and 6 Si at 2.53 to 2.86 Å, where C had 4 Si at 1.89 Å, and lies 1.0 Å off the site, and 2 Si atoms have moved 1.0 to 1.1 Å away from the defect's site.", "The defect's own relaxation in HSE06 gained 0.02 eV at +5, 0.01 eV at +4, 0.01 eV at +3, 0.02 eV at +2, 0.02 eV at +1, 0.01 eV at 0 and 0.01 eV at −1.", "The following capture's numbers are only for information, and aren't settled, since one of its two states isn't counted as stable. At a charge of −1 the defect can capture a hole from the valence-band top, which frees 2.48 eV. The atoms then move, by 0.8 amu^½ Å in mass-weighted distance, and give 0.27 eV to phonons, so the emission peaks at 2.21 eV. Of that relaxation, 0.08 eV is the correction for the cell's size, mostly for the ions' polarisation beyond it. The motion and its forces are only those within the cell. By the forces that set off that motion, the phonons' mean energy is 77 meV, and so the Huang–Rhys factor is 3.5. That makes the band 0.34 eV wide at half its height in the cold, and 0.35 eV at 300 K. The two states' parabolas cross 4.6 eV up, which is the classical barrier to capture without light. Any error in HSE06's gap passes into these energies. This capture is at the level (0/−1), 2.48 eV above the valence-band top and 0.66 eV below the conduction-band bottom. That isn't among the levels above, since the state at a charge of 0 misses being stable by 0.07 eV where it comes nearest. In that state, with one unpaired electron and 33% of the atoms' spin on two Si, it has 5 C at 2.45 to 2.82 Å and 5 Si at 2.50 to 2.79 Å, where C had 4 Si at 1.89 Å, and lies 0.9 Å off the site, and 2 Si atoms have moved 1.0 Å away from the defect's site.", "The 4f electrons of Gd are held in the core, so any band edge, level or trapping that they would bring is left out. That near the valence-band top, and at so high a charge, (+5/+4) may not lie in the gap at all, given the error of the correction for the cell's size. At a charge of +5 the correction for the cell's size is 4.5 eV. It takes the charge as a point, and hasn't been tested here at so high a charge, so what rests on that state is less sure than usual.", "HSE06 often makes so wide a gap too narrow, by a few tenths of an eV or, in the widest, by over 2 eV, so levels may lie further from one edge or both than is given, and one just inside the true gap may be missed."], "on DD-RSH-CAM": ["Our DFT code then relaxed the perfect cell and nine of the defect's structures in DD-RSH-CAM, on the same lattice. The perfect cell's atoms hardly moved. The valence-band top and the gap of 3.34 eV are DD-RSH-CAM's by our DFT code for the crystal's own cell, whose atoms were relaxed likewise, but on a k-mesh and with its symmetry kept. That hardly changed the gap. DD-RSH-CAM's share of exact exchange falls from 100% at short range to 15% at long range, which is the inverse of the crystal's electronic permittivity, and is half way between at 0.3 Å.", "At each structure's end our DFT code searched for a lower electronic state, with the net spin free. The atoms were held in that search, so it can miss a state that is lower only once they have moved. For the states that count it found none more than 0.03 eV lower.", "With r²SCAN, VASP also relaxed the states that are stable or nearly so in a larger supercell, of 184 atoms whose images lie 13.0 Å apart, and corrected them likewise. That changed their energies by −0.20 eV at +5, −0.21 eV at +4, −0.10 eV at +3, −0.04 eV at +2, +0.03 eV at +1, −0.08 eV at 0 and −0.18 eV at −1. DD-RSH-CAM wasn't run in that cell, and its energies at those charges are given the same changes. A still larger cell might move a level by up to as much again, either way. Any other charge takes the change of the nearest one that was repeated.", "As the Fermi level rises through the gap, the defect's charge goes from +5 to +4, then +3, then +2, then +1, then −1. (+5/+4) lies 0.16 eV above the valence-band top and 3.18 eV below the conduction-band bottom. (+4/+3) lies 0.68 eV above the valence-band top and 2.66 eV below the conduction-band bottom. (+3/+2) lies 1.37 eV above the valence-band top and 1.97 eV below the conduction-band bottom. (+2/+1) lies 2.04 eV above the valence-band top and 1.30 eV below the conduction-band bottom. (+1/−1) lies 2.66 eV above the valence-band top and 0.67 eV below the conduction-band bottom. It takes more than one electron at once, but there the charge 0 lies 0.05 eV higher, so near that a negative U isn't shown.", "Counting from the valence-band top, the study from r²SCAN's energies, in HSE06's gap of 3.1 eV, has (+5/+4) at 0.05 eV; (+4/+3) at 0.71 eV; (+3/+2) at 1.30 eV; (+2/+1) at 2.07 eV; (+1/0) at 2.59 eV; (0/−1) at 2.61 eV. That puts (+5/+4) 3.09 eV, (+4/+3) 2.43 eV, (+3/+2) 1.84 eV, (+2/+1) 1.07 eV, (+1/0) 0.55 eV and (0/−1) 0.53 eV below HSE06's conduction-band bottom.", "At a charge of −1, it has 5 C at 2.45 to 2.85 Å and 5 Si at 2.50 to 2.80 Å, where C had 4 Si at 1.89 Å, and lies 0.9 Å off the site, and 2 Si atoms have moved 1.0 Å away from the defect's site. At a charge of +1, it has 5 Si at 2.36 to 2.82 Å and 4 C at 2.44 to 2.83 Å, where C had 4 Si at 1.89 Å, and lies 0.9 Å off the site, and one Si atom has moved 1.1 Å away from the defect's site. At a charge of +2, with one unpaired electron and 59% of the atoms' spin on one Gd and two Si, it has 6 Si at 2.37 to 2.88 Å and 4 C at 2.48 to 2.70 Å, where C had 4 Si at 1.89 Å, and lies 1.0 Å off the site, and one Si atom has moved 1.2 Å away from the defect's site. At a charge of +3, it has 6 Si at 2.36 to 2.88 Å and 4 C at 2.45 to 2.71 Å, where C had 4 Si at 1.89 Å, and lies 1.0 Å off the site, and one Si atom has moved 1.2 Å away from the defect's site. At a charge of +4, with one unpaired electron and 43% of the atoms' spin on one Si and one Gd, it has 4 C at 2.50 to 2.56 Å and 6 Si at 2.53 to 2.86 Å, where C had 4 Si at 1.89 Å, and lies 1.0 Å off the site, and 2 Si atoms have moved 1.0 to 1.1 Å away from the defect's site.", "The defect's own relaxation in DD-RSH-CAM gained 0.02 eV at +5, 0.01 eV at +4, 0.01 eV at +3, 0.01 eV at +2, 0.01 eV at +1, 0.01 eV at 0 and 0.01 eV at −1.", "The following capture's numbers are only for information, and aren't settled, since one of its two states isn't counted as stable. At a charge of −1 the defect can capture a hole from the valence-band top, which frees 2.62 eV. The atoms then move, by 0.8 amu^½ Å in mass-weighted distance, and give 0.25 eV to phonons, so the emission peaks at 2.37 eV. Of that relaxation, 0.08 eV is the correction for the cell's size, mostly for the ions' polarisation beyond it. The motion and its forces are only those within the cell. By the forces that set off that motion, the phonons' mean energy is 77 meV, and so the Huang–Rhys factor is 3.2. That makes the band 0.33 eV wide at half its height in the cold, and 0.34 eV at 300 K. The two states' parabolas cross 5.7 eV up, which is the classical barrier to capture without light. Any error in DD-RSH-CAM's gap passes into these energies. This capture is at the level (0/−1), 2.62 eV above the valence-band top and 0.72 eV below the conduction-band bottom. That isn't among the levels above, since the state at a charge of 0 misses being stable by 0.05 eV where it comes nearest. In that state, with one unpaired electron and 33% of the atoms' spin on two Si, it has 5 C at 2.46 to 2.82 Å and 5 Si at 2.51 to 2.80 Å, where C had 4 Si at 1.89 Å, and lies 0.9 Å off the site, and 2 Si atoms have moved 1.0 Å away from the defect's site.", "The 4f electrons of Gd are held in the core, so any band edge, level or trapping that they would bring is left out. That near the valence-band top, and at so high a charge, (+5/+4) may not lie in the gap at all, given the error of the correction for the cell's size. At a charge of +5 the correction for the cell's size is 4.5 eV. It takes the charge as a point, and hasn't been tested here at so high a charge, so what rests on that state is less sure than usual."]}, "run_times": ["HSE06 single point, with a search for lower states, in our DFT code, 2 runs (96 atoms): 12 to 14 s each on one H200.", "HSE06 relaxation, with a search for lower states, in our DFT code, 10 runs (96 atoms): 9 to 26 s each on one H200.", "HSE06 band edges of the host in our DFT code, 2 runs (8 atoms): 6 to 12 s each on 16 vCPUs (AMD EPYC, Intel Xeon).", "HSE06 relaxation of the host's own cell in our DFT code (8 atoms): 11 s on 8 vCPUs (AMD EPYC).", "DD-RSH-CAM single point, with a search for lower states, in our DFT code, 2 runs (96 atoms): 16 s each on one H200.", "DD-RSH-CAM relaxation, with a search for lower states, in our DFT code, 10 runs (96 atoms): 18 to 35 s each on one H200.", "DD-RSH-CAM band edges of the host in our DFT code, 2 runs (8 atoms): 9 to 13 s each on 16 vCPUs (AMD EPYC).", "DD-RSH-CAM relaxation of the host's own cell in our DFT code (8 atoms): 19 s on 8 vCPUs (AMD EPYC).", "HSE06 single point of a reference in our DFT code, 2 runs (2 to 4 atoms): 19 to 24 s each on 8 vCPUs (AMD EPYC).", "r²SCAN single point, with a search for lower states, in our DFT code, 8 runs (96 atoms): 34 to 279 s each on 8 vCPUs (AMD EPYC, Intel Xeon).", "r²SCAN single point of a reference in our DFT code, 2 runs (2 to 4 atoms): 4 s each on 8 vCPUs (AMD EPYC).", "G₀W₀ of the host in our DFT code (8 atoms): 16 s on 16 vCPUs (AMD EPYC).", "G₀W₀ of a doped supercell in our DFT code, 4 runs (96 atoms): 39 to 40 s each on 16 vCPUs (AMD EPYC)."]}